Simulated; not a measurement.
{"property": "capture of carriers at a defect's level", "host": "wurtzite AlN", "formula": "AlN", "space_group": "P6_3mc", "defect": "Ge on a site of Al next to Ti on a site of Al", "symbol": "Ge_Al–Ti_Al", "level": "(0/-1)", "method": "Every value is calculated by DFT, and not measured, in our plane-wave PAW DFT code. Each is under its method's name: the screened hybrid HSE06; DD-r²SCAN, which is r²SCAN with a share of 1/ε∞ = 0.236 of unscreened exact exchange; the middle-range hybrid HISS; or plain r²SCAN, whose gap is too narrow. The cell has 160 sites, on r²SCAN's lattice, with one mean-value k-point and smooth cutoffs centred on 480 eV (HSE06 and HISS) and 510 eV (DD-r²SCAN and r²SCAN). Each charge's start came from a search of many sites, shapes and spins in r²SCAN and HSE06, on an earlier build. HSE06 relaxed those starts. To find two states that a downhill path joins, one charge's structure is then given the other charge and relaxed. Each method relaxed both states at those spins, and followed each along the line through the minima, with closed shells kept unpolarised. Lower electronic states were searched for at both minima's structures, and not at the other points. The points take a looser SCF tolerance than the default, which moved a test's energy by under 0.2 meV. Where the carrier leaves its orbital on the defect, the difference of the two curves is extended as a straight line. Levels have Kumagai and Oba's correction (Phys. Rev. B 89, 195205), and count from that method's own band edges. The ions beyond the cell are added, as a second vibration that a point charge displaces, to the relaxation energies, Huang–Rhys factors, light, barriers and cross-sections. Cross-sections follow Alkauskas, Yan and Van de Walle (Phys. Rev. B 90, 075202), on each method's anharmonic curves. All take HSE06's electron–phonon coupling with the bands within 26 meV of the edge, uncorrected for the cell's charge, and a point charge's Sommerfeld factor at HSE06's harmonic mean mass. That analysis is by our own code. There is no spin–orbit coupling, dispersion term, vibrational entropy or narrowing of the gap by vibrations.", "lab_check": {"result": "This kind missed most of the marks that were set before it was compared with measurements. Only its levels passed. The figures are HSE06's, mostly for Si, Ge and GaN, and no gate oxide or silicon nitride was checked.", "levels": "Passed in HSE06 and DD-r²SCAN, and missed in the other two. 55 of 57 were found, and missed by 0.13 eV on average (10% of the gap), and by up to 0.67. DD-r²SCAN's missed by 0.13, HISS's by 0.18 and r²SCAN's by 0.28. Differences within a host missed by 0.14 eV, which is 90% of their mean size, though those over 0.2 eV had the right sign in 93% of pairs. The only three in oxides (Ga₂O₃ and ZnO) were all about 0.4 eV too shallow (34 to 71% of their depth). HSE06's gaps of GaN and AlN are 8% too narrow, and the other hybrids' 5 to 16% too wide. Oxides' gaps may be further off.", "relaxation_energies": "Missed. 20 were too large by 0.17 eV on average (53% of the measured mean), as an offset and not a factor, and the other hybrids' were larger still. In GaN about 0.07 eV of that comes from how the measured ones are defined. Changes within a host were good to 28%, and those over 0.1 eV had the right sign in 96% of pairs. Ten phonon energies were 37% too low, largely as they leave out the ions beyond the cell.", "light": "Missed. All 16 energies were too low, by 0.45 eV on average (17%; DD-r²SCAN's missed by 12% and HISS's by 11%) and by up to 1.3 in ZnO, though changes over 0.2 eV within a host all had the right sign. Ten widths in GaN were within 11% on average, but their order was unreliable.", "cross_sections": "Missed badly. 30 of 44 got a value. The 16 that release under three times their relaxation energy were off by a median factor of 10, and by up to 10⁵. The other 14 were off by a median factor of about 6,000, and by up to 10¹⁰ or more, nearly all too low, as were all 7 at attractive centres.", "barriers": "Missed. The cross-sections' own had a value for only 11, which missed by 0.02 eV on average, or as much as their size. Of the 16 classical barriers on the curves, 8 were under 0.1 eV, and the rest were 0.12 to 2.3 eV. So a high barrier or a small cross-section here doesn't show that the real capture is slow."}, "known_error": "A random sample, of 69 levels of 25 defects, was repeated in HSE06 in a cell about twice as large, at one k-point. In gaps over 2 eV the levels moved by 0.3% of the gap on average, the relaxation energies by 1.5% of their mean and the barriers by 5% of theirs. In narrower gaps those were 1.3%, 7% and 27%, the last mostly in a few cases. Cross-sections typically moved under twofold, but at worst by over 10⁵ (in Ge). By the later, fuller set of those repeats, about one in nine distances between the minima, and one in seven Huang–Rhys factors, moved by 10% or more. Searching 26 crossings in all coordinates changed their barriers by about 20% of their mean, and lowered 5 by over 0.1 eV. In a small cell, VASP's HSE06 repeated 172 sums of the two relaxation energies to 0.3% of their mean in the wider gaps, and to 0.5% in the narrower. In one more it ended in another electronic state, and was 55% higher. A barrier that rests on an extended curve is rough. Searching 61 defects again, with three times the random moves, found a lower state at 7 of their 183 stable charges (4%).", "definitions": "Q is the mass-weighted distance along the straight line from the higher charge's minimum (x = 0) to the lower's (x = 1). A charge's relaxation energy is its energy at the other's structure above its own minimum. Its phonon energy is from the cell's curvature along Q about that minimum, and its Huang–Rhys factor counts the phonons in its relaxation. A barrier on the curves is the least classical energy at which the two states meet, with the carrier at its band's edge. Tunnelling or a crossing off the line can make a real activation energy far lower, and a repulsive centre's field adds to it. Marcus's is (released − λ)²/4λ, for the mean relaxation energy λ, where the two are within twofold. A capture is inverted if it releases more than the final charge's relaxation energy. Light's energies are vertical ones, between the level and that band's edge. They're given where they lie in the gap and both charges keep the carrier on the defect, and don't show that it glows. A width is at half height, for a Gaussian. It takes one vibration along the line for all those in the cell, and so is narrower than they would give wherever soft and stiff ones both take part. A cross-section is for direct capture by many phonons alone, into one final structure, and is the coefficient over √(3kT/m), with the density-of-states mass. It leaves out capture through excited or hydrogen-like states, other vibrations, Auger capture and light, so a real one can be far larger. The carrier is taken to be in its band, though many oxides trap holes by themselves. A host's atom between the sites, with an empty site beside it, has sometimes just swung aside by about 1 Å, with its bonds whole. A small v is a vacancy.", "notes_with_values_in_HSE06_unless_they_name_another_method": ["Some of these results are doubtful; see the notes after them."], "band_gap_eV": {"HSE06": 5.59, "DD-r²SCAN": 6.65, "HISS": 6.62, "r²SCAN": 4.91}, "level_above_valence_band_eV": {"HSE06": 5.67, "DD-r²SCAN": 6.2, "HISS": 6.33, "r²SCAN": 4.98}, "distance_between_the_minima_u½Å": {"HSE06": 2.53, "DD-r²SCAN": 2.67, "HISS": 2.61, "r²SCAN": 2.48}, "longest_move_of_an_atom_Å": {"HSE06": 0.2, "DD-r²SCAN": 0.21, "HISS": 0.21, "r²SCAN": 0.23}, "part_of_each_relaxation_energy_from_ions_beyond_the_cell_eV": 0.2, "states": [{"charge": 0, "net_spin_μB": 2, "structure_in_HSE06": "One Ti lies on a 4-fold site of Al, with 5 N at 2.05 to 2.75 Å. One Ge lies on a 4-fold site of Al, with 4 N at 1.82 to 1.90 Å. Those two atoms are 3.27 Å apart.", "relaxation_energy_eV": {"HSE06": 1.5, "DD-r²SCAN": 1.67, "HISS": 1.72}, "phonon_energy_meV": {"HSE06": 44, "DD-r²SCAN": 43, "HISS": 45, "r²SCAN": 46}, "Huang_Rhys_factor": {"HSE06": 31.0, "DD-r²SCAN": 36.0, "HISS": 36.0, "r²SCAN": 24.0}}, {"charge": -1, "net_spin_μB": 1, "structure_in_HSE06": "One Ti lies on a 4-fold site of Al, with 4 N at 2.06 to 2.23 Å. One Ge lies on a 4-fold site of Al, with 4 N at 1.89 to 2.03 Å. Those two atoms are 3.35 Å apart.", "relaxation_is_a_rough_one_from_an_extended_curve_in": "HSE06, DD-r²SCAN, HISS and r²SCAN", "relaxation_energy_eV": {"HSE06": 1.19, "DD-r²SCAN": 1.46, "HISS": 1.49, "r²SCAN": 1.12}, "phonon_energy_meV": {"HSE06": 38, "DD-r²SCAN": 40, "HISS": 42, "r²SCAN": 35}, "Huang_Rhys_factor": {"HSE06": 28.0, "DD-r²SCAN": 33.0, "HISS": 33.0, "r²SCAN": 28.0}}], "electron_capture": {"reaction": "Ge_Al–Ti_Al(0) + e⁻ → Ge_Al–Ti_Al(-1)", "centre": "neutral", "energy_released_eV": {"HSE06": -0.07, "DD-r²SCAN": 0.45, "HISS": 0.29, "r²SCAN": -0.08}, "barrier_rests_on_an_extended_curve_in": "HSE06, DD-r²SCAN, HISS and r²SCAN", "Marcus's_barrier_eV": {"HSE06": 0.37, "DD-r²SCAN": 0.2, "HISS": 0.27, "r²SCAN": 0.33}, "absorbed_light_that_frees_the_carrier_eV": {"HSE06": 1.43, "DD-r²SCAN": 2.11, "HISS": 2.01, "r²SCAN": 1.14}, "doubts_on_the_cross_section": "The coupling was taken at a minimum beyond the stretch over which the curves follow one orbital, so it may be another orbital's.", "direct_multiphonon_cross_section_at_300_K_cm²": {"HSE06": 1.4e-19, "DD-r²SCAN": 3.2e-16, "HISS": 1.7e-17, "r²SCAN": 1.9e-19}, "its_range_among_the_hybrids_in_decades": 3.4, "in_HSE06": {"coupling_eV_per_u½Å": 0.22, "coupling_taken_at": "Ge_Al–Ti_Al(-1)", "Sommerfeld_factor_at_300_K": 1.0, "coefficient_at_300_K_cm³_per_s": 3e-12, "cross_section_cm²": {"150 K": 1.3e-23, "450 K": 6.3e-18}, "its_activation_energy_near_300_K_eV": 0.28}}, "hole_capture": {"reaction": "Ge_Al–Ti_Al(-1) + h⁺ → Ge_Al–Ti_Al(0)", "centre": "attractive", "energy_released_eV": {"HSE06": 5.67, "DD-r²SCAN": 6.2, "HISS": 6.33, "r²SCAN": 4.98}, "barrier_rests_on_an_extended_curve_in": "DD-r²SCAN, HISS and r²SCAN", "barrier_on_the_curves_eV": {"HSE06": "not found, as too few points count", "DD-r²SCAN": "over 1.9", "HISS": "over 1.8", "r²SCAN": "over 1.7"}, "Marcus's_barrier_eV": {"HSE06": "over 2.5", "DD-r²SCAN": "over 2.5", "HISS": "over 2.5", "r²SCAN": "over 2.5"}, "emitted_light_eV": {"HSE06": 4.17, "DD-r²SCAN": 4.53, "HISS": 4.61, "r²SCAN": 3.77}, "its_width_at_0_K_eV": {"DD-r²SCAN": 0.66, "HISS": 0.68}, "no_cross_section": "The curves give none."}, "agreement_between_methods": {"the_level_lies": {"outside the gap": "HSE06 and r²SCAN", "in the gap's upper half": "DD-r²SCAN and HISS"}, "the_electron's_capture_is": {"not inverted": "HSE06, DD-r²SCAN, HISS and r²SCAN"}, "the_hole's_capture_is": {"inverted": "HSE06, DD-r²SCAN, HISS and r²SCAN"}, "range_of_λ_among_the_hybrids_as_percent_of_its_mean": 17}, "atoms_in_HSE06": {"orbital_that_takes_the_carrier": "By Löwdin's projections at x = 0.5 and one k-point, which can make like atoms differ, it has 26% on Ge1 (mostly s), 11% on N2 (mostly p), 11% on N3 (mostly p) and 10% on N4 (mostly p), and 10% on the half of the atoms that is furthest from the defect.", "bonds_and_near_distances_that_change_most_Å_from_0_to_-1": ["N4–Ge1 1.897 → 2.027", "N8–Ti1 2.750 → 2.875", "N2–Ge1 1.879 → 2.001", "N3–Ge1 1.879 → 1.998", "N1–Ge1 1.823 → 1.893", "N4–Al1 1.927 → 1.858"], "columns": "atom | place at x = 0, in Å from the defect's middle | move to x = 1, in Å | moments at x = 0 and 1, in μB | Bader charges likewise", "nearest_atoms": ["Ti1 | 0.00 0.90 -1.37 | 0.00 -0.01 0.10 | 1.49 1.51 | 1.49 1.47", "Ge1 | 0.00 -0.90 1.37 | 0.00 -0.18 0.07 | 0.02 -0.24 | 2.11 1.57", "N1 | 0.00 0.86 0.88 | 0.00 -0.11 0.07 | 0.04 0.04 | -2.13 -2.16", "N2 | 1.54 -1.80 0.79 | 0.16 -0.02 -0.10 | 0.00 -0.14 | -2.22 -2.26", "N3 | -1.54 -1.80 0.79 | -0.16 -0.02 -0.10 | 0.00 -0.13 | -2.22 -2.26", "N4 | 0.00 -0.93 3.27 | 0.00 0.05 0.20 | 0.00 -0.12 | -2.23 -2.27", "N5 | -1.74 1.90 -1.77 | 0.01 -0.01 0.00 | 0.04 0.04 | -2.39 -2.39", "N6 | 1.75 1.90 -1.77 | -0.01 -0.01 0.00 | 0.04 0.04 | -2.39 -2.39", "N7 | 0.00 -1.13 -1.76 | 0.00 0.00 -0.01 | 0.04 0.04 | -2.39 -2.39", "N8 | 0.00 0.89 -4.12 | 0.00 0.00 -0.02 | 0.01 0.01 | -2.49 -2.48", "Al1 | 0.00 0.91 3.85 | 0.00 0.02 0.04 | 0.00 -0.01 | 2.48 2.48"]}, "curves_in_HSE06": {"columns": "x | Q in u½Å | the cell's energy in eV above its own minimum, of Ge_Al–Ti_Al(0) | of Ge_Al–Ti_Al(-1). Brackets mark a point that the curve leaves out, as one charge's electrons are changing their state there or before it, and a dash one that wasn't obtained.", "points": ["-1.29 | -3.26 | 2.601 | (3.241)", "-0.95 | -2.41 | 1.403 | (2.054)", "-0.63 | -1.59 | 0.605 | (1.259)", "-0.31 | -0.79 | 0.147 | (0.787)", "0.00 | 0.00 | 0.000 | (0.567)", "0.25 | 0.63 | 0.090 | (0.440)", "0.50 | 1.26 | 0.354 | 0.242", "0.75 | 1.90 | 0.775 | 0.067", "1.00 | 2.53 | (1.301) | 0.000", "1.36 | 3.45 | (1.614) | 0.155", "1.72 | 4.35 | (2.132) | (0.546)", "2.52 | 6.37 | (4.323) | (1.254)", "3.14 | 7.93 | (6.771) | (2.844)"]}, "host_crystal": {"primitive_cell_Å": ["3.1071 0.0000 0.0000", "-1.5536 2.6908 0.0000", "0.0000 0.0000 4.9789"], "supercell_matrix": [[-4, 0, 0], [1, -2, 2], [2, 5, 0]], "nearest_image_Å": 12.4, "means_over_directions_in_r²SCAN": {"optical_permittivity": 4.24, "static_permittivity": 8.23, "mean_longitudinal_optical_phonon_meV": 113}, "masses_of_one_band_and_valley_in_HSE06": {"electron": {"density_of_states": 0.3, "harmonic_mean": 0.3}, "hole": {"density_of_states": 1.6, "harmonic_mean": 0.64}}}, "notes_on_the_results": {"notes_with_values_in_HSE06_unless_they_name_another_method": ["Ge_Al–Ti_Al(0) is never the lowest charge (a negative U), by at least 0.00 eV: +1 and -1 are equal at 4.41 eV from the valence band's edge.", "This Ge_Al–Ti_Al(-1) lies 1.26 eV above the lowest that was found at that charge, and so is metastable. The level between the two charges' lowest states is at 4.40 eV from the valence band's edge.", "In HSE06 and r²SCAN the level lies outside the gap, so one of the two charges would give up its carrier to a band.", "In HSE06, DD-r²SCAN, HISS and r²SCAN Ge_Al–Ti_Al(0) changes its electronic state on the way to the valence band, probably as its remaining electron hops to the carrier's atom. Its curve is extended from before that change.", "In HSE06 the curves leave out one or more points at or between the minima, from where the energy or slope breaks from their trend, so barriers beyond that are less sure."]}, "run_times": ["HSE06 relaxation and search for lower electronic states in our DFT code, 4 runs (160 atoms): 22 to 45 s each on one H100.", "HSE06 in our DFT code: both charges' relaxations, the points of both curves, and the searches for lower electronic states (160 atoms): 197 s on one H100.", "HSE06 relaxation of the perfect supercell, and band edges in the primitive cell, in our DFT code (160 atoms): 16 s on one H200.", "HSE06 electron–phonon couplings with the band edges in our DFT code (160 atoms): 80 s on one H100.", "DD-r²SCAN in our DFT code: both charges' relaxations, the points of both curves, and the searches for lower electronic states (160 atoms): 281 s on one H100.", "DD-r²SCAN relaxation of the perfect supercell, and band edges in the primitive cell, in our DFT code (160 atoms): 17 s on one H200.", "HISS in our DFT code: both charges' relaxations, the points of both curves, and the searches for lower electronic states (160 atoms): 248 s on one H100.", "HISS relaxation of the perfect supercell, and band edges in the primitive cell, in our DFT code (160 atoms): 34 s on one H200.", "r²SCAN in our DFT code: both charges' relaxations, the points of both curves, and the searches for lower electronic states (160 atoms): 723 s on 32 vCPUs (Intel Xeon 6975P-C).", "r²SCAN relaxation of the perfect supercell, and band edges in the primitive cell, in our DFT code (160 atoms): 12 s on one H200."]}